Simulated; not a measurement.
{"formula": "MgFe2O4", "space_group": "Imma", "property": "relaxed structure and ground state", "method": {"name": "PBE", "program": "VASP 6.6.1", "in_general": "The crystal is relaxed with density functional theory in VASP, a plane-wave PAW code, using PBE, a GGA functional, with spin. DFT starts from a learned potential's guess (PET-MAD or PET-OMat) where that lies near the starting structure, and from the starting structure too where the guess goes far. A few collinear magnetic orders are tried wherever a moment survives, and the relaxation keeps the starting symmetry unless such an order lowers it. All this is at 0 K, for perfectly ordered crystals, without zero-point energy, spin–orbit coupling, a Hubbard U or long-range dispersion forces. VASP gives the energies, forces and stresses, and our own optimiser moves the atoms and the cell, with the stress corrected for the finite cutoff.", "caveats": ["The ground state's runs didn't search the filling of the open d or f shell, so a state of lower energy, perhaps with a gap, may have been missed.", "The real crystal is a cubic spinel that is mostly inverse, with Mg and Fe mixed on the octahedral sites. This is an ordered model of the wholly inverse one, in Imma, whose a and b axes lie at 45° to the cube's."]}, "values": {"volume_Å3_per_atom": 10.57, "density_g_per_cm3": 4.49, "formation_energy_eV_per_atom": -1.7, "band_gap_eV": 0.0, "magnetic_order": "ferrimagnetic", "net_spin_moment_μB_per_formula_unit": 0.05, "largest_atomic_spin_moment_μB": 3.46}, "structure": {"cell": {"a": 5.917, "b": 5.996, "c": 8.346}, "sites": [["Mg", "4a", 0, 0, 0], ["Fe", "4c", 0.25, 0.25, 0.25], ["Fe", "4e", 0, 0.25, 0.6211], ["O", "8h", 0, 0.011, 0.2513], ["O", "8i", 0.2419, 0.25, 0.0143]], "relaxed_in": "PBE", "starting_structure": "a guess, made by putting its elements into the structure of NiFe2O4 from the Materials Project", "before_relaxation": {"space_group": "Imma", "cell": {"a": 5.936, "b": 5.939, "c": 8.341}, "sites": [["Mg", "4a", 0, 0, 0], ["Fe", "4c", 0.25, 0.25, 0.25], ["Fe", "4e", 0, 0.25, 0.6225], ["O", "8h", 0, 0.0135, 0.2477], ["O", "8i", 0.2404, 0.25, 0.0084]]}}, "notes_on_the_results": {"notes": ["Relaxed MgFe₂O₄: space group Imma, 14 atoms in the primitive cell, 10.57 Å³ per atom, 4.49 g/cm³", "Neighbours: Mg has 6 O (4 at 2.08 and 2 at 2.10 Å) [MgO₆ octahedron, angles 85 to 95°]. Fe1 has 6 O (2 at 1.97 and 4 at 2.06 Å) [FeO₆ octahedron]. Fe2 has 4 O (2 at 1.89 and 2 at 1.90 Å) [FeO₄ tetrahedron]. O1 has 3 Fe (1 at 1.89 and 2 at 2.06 Å) and 1 Mg at 2.10 Å. O2 has 2 Fe at 1.90 and 1.97 Å and 2 Mg at 2.08 Å. The shortest Fe–Fe distance is 2.96 Å, Mg–Fe 2.96 Å and Mg–Mg 3.00 Å.", "Formation energy: −1.700 eV per atom, from hcp Mg (space group P6_3/mmc), ferromagnetic bcc Fe (space group Im-3m) and O₂ molecules.", "Magnetism: undecided, since the runs disagree on how the lowest states rank. One has a net moment of 3.0 μB per formula unit, and the results here are for another, which is ferrimagnetic, with a net moment of 0.05 μB per formula unit (μ₀M = 0.008 T). Spins are parallel out to 2.96 Å, and opposed in all of the Fe1–Fe2 pairs at 3.43 Å and in all at 3.51 Å. The moments within atomic spheres, whose radii are about 0.4 of each atom's shortest bond and so grow with it, are Fe1 −3.46, Fe2 3.33, O1 −0.03, O2 0.04 μB.", "This is the lowest state found from 20 collinear starts. On the structure relaxed from parallel spins, rougher runs with fewer k-points give the states these energies in meV per Fe, by the share of pairs that are opposed: this order (none of Fe1–Fe1 at 2.87 Å, all of Fe1–Fe2 at 3.37 Å and all at 3.47 Å), −92; all of Fe1–Fe1 at 2.87 Å, half of Fe1–Fe2 at 3.37 Å and half at 3.47 Å, −48; none of Fe1–Fe1 at 2.87 Å, none of Fe1–Fe2 at 3.37 Å and half at 3.47 Å (1.2 to 3.3 μB on Fe), −31; parallel (0.3 to 3.3 μB on Fe), 0. With each relaxed and with the full k-points, this state lies 208 meV per Fe below parallel spins. The list leaves out further states, from −25 up.", "This order ends lower than in the list, after a relaxation that strains the crystal by up to 3.1% and shifts atoms by up to 0.07 Å.", "Band gap (PBE): none, as the valence and conduction bands overlap, by at least 0.28 eV. The density of states at the Fermi level, averaged over about 0.1 eV, is 0.12 per eV per atom. Its spin polarisation is 3%, in favour of the majority spin. It isn't a half-metal: the majority spin has a gap of 0.20 eV, but the Fermi level lies 0.14 eV above it."]}, "run_times": {"this_calculation": ["The learned potential PET-OMat, first guess at the structure, which DFT may not use (14 atoms): 10 s on 4 vCPUs (AMD EPYC).", "VASP, PBE single point, 16 runs (14 atoms): from 66 s (5×5×5 k-mesh, light settings) to 25 min (5×5×5 k-mesh, spin-polarised, light settings) on 16 vCPUs, summing to 77 min.", "VASP, PBE single point, 10 runs (28 atoms, spin-polarised, light settings): from 2.7 min (54 k-points) to 14 min (64 k-points) on 32 vCPUs, summing to 55 min.", "The learned potential PET-OMat, finite-difference Hessian to precondition DFT's relaxation, 9 runs: from 9 s (14 atoms) to 13 s (28 atoms) on 4 vCPUs (AMD EPYC), summing to 99 s.", "VASP, PBE relaxation, 6 runs (14 atoms, spin-polarised): from 7.0 min (144 k-points, 5 steps) to 37 min (5×5×5 k-mesh, 6 steps) on 16 vCPUs (AMD EPYC), summing to 2.6 h.", "VASP, PBE relaxation, 3 runs (28 atoms, spin-polarised): from 13 min (36 k-points, 5 steps) to 51 min (72 k-points, 4 steps) on 32 vCPUs, summing to 82 min.", "VASP, PBE single point with band energies (14 atoms, 7×7×7 k-mesh, bands at 584 k-points, spin-polarised): 35 min on 16 vCPUs (AMD EPYC).", "Together these used 146 vCPU-hours."]}}